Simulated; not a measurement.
{"material": "amorphous Co₆₇B₂₈C₅", "nominal_atomic_percent": {"B": 28.0, "C": 5.0, "Co": 67.0}, "how_its_cells_were_made": "The learned potential PET-OMat-S 1.0 cooled 4 melts of about 100 atoms (starting temperature 2400 to 2500 K) at 65 to 68 K/ps, with its pressure corrected to DFT's, to 45% of their starting temperature, and then to 300 K in a few ps. VASP, in r²SCAN at one k-point, with collinear spin from a ferromagnetic start, then relaxed each glass's atoms and volume at 0 K. So fast a quench leaves more disorder than a real glass has, and the composition may really crystallise or unmix.", "cell": "Number 4 of 4. One cell's values scatter about the glass's.", "atoms_in_the_cell": {"B": 28, "C": 5, "Co": 68}, "structure": {"method": "A learned potential's quench, relaxed in r²SCAN by VASP.", "cubic_cell_side_angstrom": 9.722, "positions_angstrom": {"B": [[3.92, 5.94, 9.7], [0.86, 4.87, 9.63], [8.48, 2.46, 7.43], [0.25, 7.35, 4.76], [1.32, 1.55, 5.84], [1.96, 4.92, 5.15], [5.96, 7.74, 1.42], [3.07, 8.37, 2.42], [6.64, 2.83, 2.54], [5.81, 7.26, 7.52], [9.1, 0.77, 0.02], [5.78, 1.09, 0.23], [5.77, 4.23, 6.16], [8.69, 0.61, 2.93], [7.39, 9.1, 2.31], [3.3, 2.93, 8.01], [0.7, 8.04, 0.02], [2.27, 6.77, 2.38], [4.93, 1.51, 4.39], [2.45, 9.36, 3.92], [3.14, 3.6, 4.77], [3.38, 9.11, 8.88], [9.14, 4.5, 3.84], [8.41, 1.14, 4.64], [8.58, 5.67, 7.43], [9.06, 5.8, 2.5], [6.15, 6.24, 2.44], [8.15, 3.22, 1.44]], "C": [[6.56, 0.34, 6.94], [2.08, 1.8, 0.86], [0.13, 9.17, 7.09], [4.89, 8.26, 5.0], [5.92, 4.17, 8.9]], "Co": [[3.82, 5.17, 5.91], [3.98, 7.9, 6.83], [7.39, 1.16, 8.51], [1.26, 9.06, 5.57], [8.17, 6.43, 4.25], [2.93, 1.54, 4.6], [1.23, 3.4, 4.01], [8.36, 0.29, 6.38], [1.96, 3.34, 6.53], [6.93, 8.97, 0.25], [5.26, 9.66, 8.28], [4.94, 4.41, 2.09], [7.41, 4.71, 2.57], [0.23, 4.11, 1.8], [0.38, 1.69, 1.63], [4.15, 3.92, 9.64], [2.57, 0.62, 2.19], [4.5, 9.22, 1.09], [2.95, 0.91, 7.27], [1.78, 3.08, 9.32], [6.67, 0.9, 3.68], [7.84, 7.13, 1.77], [2.51, 5.15, 1.14], [6.25, 7.96, 3.57], [8.49, 8.8, 4.18], [7.49, 6.98, 8.63], [6.92, 6.05, 6.37], [9.02, 8.83, 8.67], [9.7, 5.12, 5.73], [6.77, 2.11, 6.06], [0.1, 4.11, 7.84], [3.27, 7.42, 4.41], [0.67, 0.97, 3.95], [4.94, 7.55, 9.24], [2.52, 5.28, 8.23], [3.22, 5.11, 3.49], [3.69, 1.43, 9.62], [5.27, 3.4, 4.12], [1.49, 0.23, 9.67], [1.81, 6.65, 6.21], [2.62, 7.66, 0.4], [4.28, 6.8, 1.93], [5.33, 2.41, 8.15], [0.95, 5.91, 3.64], [9.34, 2.61, 5.69], [4.97, 0.3, 5.9], [5.55, 5.78, 4.32], [2.82, 3.04, 2.17], [5.03, 5.45, 7.87], [4.41, 9.46, 3.57], [4.95, 1.76, 2.1], [8.46, 5.11, 0.14], [7.44, 4.18, 5.0], [0.46, 1.28, 7.69], [0.55, 6.53, 1.2], [9.29, 9.02, 1.44], [0.39, 6.48, 8.45], [9.0, 7.53, 6.47], [1.07, 8.26, 3.13], [8.93, 2.73, 9.44], [6.42, 3.06, 0.51], [8.53, 2.63, 3.33], [6.6, 8.33, 5.96], [6.09, 5.66, 0.44], [4.32, 2.73, 6.18], [7.29, 4.05, 7.67], [1.73, 8.42, 7.87], [7.59, 1.23, 1.39]]}}, "density": {"method": "The volume that VASP's r²SCAN gave after the learned potential's quench.", "known_error": "Against 31 measured amorphous metals it was 3% high on average, and its root-mean-square error in a change was 9%.", "g_per_cm3": 7.9}}